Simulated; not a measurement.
{"formula": "Sc2RuInC", "space_group": "P4/mmm", "property": "surface energy and work function", "of": {"face": "(1 1 0)", "termination": "half a plane of Sc, with RuInC at 1.62 Å beneath it as cut"}, "method": {"name": "r²SCAN on a slab", "program": "dft", "known_error": "In our r²SCAN tests, work functions were 0.2 eV too low on average and up to 0.7 (37 faces of 16 crystals), and five elements' mean surface energies within 21% of measurement; compounds' are untested."}, "notes": ["The surface stress is rough: in our test on one face of a metal, it went from 0.8 to 1.9 N/m with the mesh and the thickness.", "The cut leaves half of one plane on each side, and a face that ends in a whole plane can have very different values.", "The slab is bare and stoichiometric. A learned potential (PET-OMat) chose its cut and starting positions, from which r²SCAN relaxed it. A reconstruction may have been missed, and no other thickness was tried."], "structure": {"cell": {"a": 4.587, "c": 3.951}, "sites": [["Sc", "2e", 0, 0.5, 0.5], ["Ru", "1a", 0, 0, 0], ["In", "1c", 0.5, 0.5, 0], ["C", "1b", 0, 0, 0.5]], "relaxed_in": "r²SCAN", "starting_structure": "a calculated one from the Alexandria database", "slab": {"atoms": 25, "thickness_A": 16.2, "surface_cell": {"a": 3.95, "b": 6.49, "gamma": 90.0}}}, "values": {"surface_energy_J_per_m2": 1.85, "work_function_eV": 2.6, "tensile_surface_stress_averaged_over_directions_N_per_m": 2.6, "outer_atoms_move_out_from_slab_middle_A": {"Sc": -0.1}}, "ground_state": {"method": "r²SCAN", "program": "dft", "energy_above_hull_meV_per_atom": 12, "magnetic_order": "none"}, "notes_on_the_results": {"notes": ["The cut breaks 15.6 Sc–In (3.03 Å), 15.6 Sc–Ru (3.03 Å), 15.6 Sc–Sc (3.24 Å), 7.8 Ru–In (3.24 Å) and 7.8 Sc–C (2.29 Å) bonds per nm², for the two new faces together.", "Another cut of this face gives 1.92 J/m², as the mean of its two sides."]}, "run_times": {"this_property": ["The learned potential PET-OMat, first guess at the structure, which DFT may not use (5 atoms): 14 s on 4 vCPUs (Intel Xeon).", "The learned potential PET-OMat, screening and relaxations of candidate slabs, 3 runs (at most 112 atoms): from 34 s (1 face) to 4.0 min (12 faces) on 16 vCPUs, summing to 5.3 min.", "r²SCAN relaxation in a fixed cell, 4 runs (cell with vacuum): from 31 s (15 atoms, 80 k-points, 5 steps) to 2.1 min (25 atoms, 60 k-points, 7 steps) on 16 vCPUs (Intel Xeon), summing to 4.1 min.", "r²SCAN single point, 4 runs (cell with vacuum): from 22 s (20 atoms, 144 k-points) to 1.7 min (25 atoms, 126 k-points) on 16 vCPUs, summing to 4.4 min.", "r²SCAN single point, 3 runs (5 atoms): from 18 s (2,448 k-points) to 45 s (2,520 k-points) on 4 vCPUs (Intel Xeon), summing to 92 s.", "Together these used 3.8 vCPU-hours.", "These runs were for 4 cuts of its faces together."]}}